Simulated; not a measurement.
{"formula": "In3GaO6", "space_group": "Ia-3", "property": "vacancy", "of": {"defect": "O vacancy", "charge": 0}, "method": {"name": "r²SCAN supercell, relaxed in a fixed cell", "program": "dft", "known_error": "In 25 pure metals the vacancy's energy was 0.3 eV from the measured one on average and up to 1.1 eV off, and O's in twelve oxides 0.8 eV and up to 1.9; no alloy or metallic compound was checked, and of magnetic compounds only two oxides, whose O vacancies were 0.3 and 0.9 eV too high."}, "notes": ["It is in a supercell of 80 atoms that repeats every 9.9 Å.", "In the compound the chemical potential of O is at most its element's, and wherever it is lower, the vacancy costs less by as much.", "Only the neutral defect was calculated, though in a crystal with a gap a charged one may cost less.", "The remaining notes are on the crystal's structure and ground state.", "The gap of an oxide of Zn, Cd, In or tetravalent Sn in r²SCAN is often half the real one."], "caution": "The crystal's structure or ground state is in some doubt; see the notes after the results.", "values": {"formation_energy_with_its_atom_put_in_its_element_eV": 4.15, "the_same_with_no_atom_moved_eV": 4.41, "element_as": "O₂ molecules", "change_of_net_moment_muB": 0.0}, "structure": {"cell": {"a": 9.935}, "sites": [["In", "24d", 0.2864, 0, 0.25], ["Ga", "8a", 0, 0, 0], ["O", "48e", 0.0868, 0.1331, 0.6291]], "relaxed_in": "r²SCAN", "starting_structure": "an ordered model of a disordered alloy, made by putting other elements into a structure from the Materials Project or the Crystallography Open Database and relaxing it with the learned potential PET-OMat"}, "ground_state": {"method": "r²SCAN", "program": "dft", "energy_above_hull_meV_per_atom": 39, "magnetic_order": "none"}, "notes_on_the_results": {"notes": ["Relaxing moves the nearest atoms: 1 Ga by 0.24 Å outwards; 3 In by 0.03 to 0.16 Å inwards.", "The crystal's gap in r²SCAN is 1.78 eV, and the vacancy leaves 2.0 electrons in levels about 0.2 eV under the conduction band. In so small a cell, the vacancy's energy can lie 0.5 eV from a lone one's.", "A learned potential (PET-OMat) gave DFT its first guess, and found no other low minimum by pushing the atoms around this vacancy.", "The remaining notes are on the crystal's structure and ground state.", "Another structure of this formula, one from Alexandria in space group R-3, lies 19 meV per atom below the crystal."]}, "run_times": {"this_property": ["The learned potential PET-OMat, relaxations of a supercell with a vacancy (79 atoms, 1 defect position): 43 s on 16 vCPUs (AMD EPYC).", "r²SCAN relaxation in a fixed cell, 2 runs (2×2×2 k-mesh, 5 steps): 30 s (80 atoms) and 33 s (79 atoms) on 16 vCPUs (AMD EPYC).", "r²SCAN single point, 4 runs (79 atoms): from 22 s (2×2×2 k-mesh) to 62 s (3×3×3 k-mesh) on 16 vCPUs (AMD EPYC), summing to 2.9 min.", "r²SCAN single point, 2 runs (40 atoms): 16 s (16 k-points) and 27 s (54 k-points) on 4 vCPUs (AMD EPYC).", "Together these used 78 vCPU-minutes.", "Its runs, timed or not, include those on the perfect crystal, but not any shared ones behind its element's energy."]}}